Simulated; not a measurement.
{"formula": "IrF6", "space_group": "Pnma", "property": "effective masses", "method": {"name": "r²SCAN+rVV10 without spin–orbit coupling or phonons, as the bare bands' conductivity masses, averaged over each edge's carriers at 300 K", "program": "The DFT code and BoltzTraP2 26.3.1"}, "notes": ["A carrier's mass is the harmonic mean over directions.", "The distance to the next band is the least at one k-point, among the states within 0.1 eV of the edge.", "The masses are averaged over magnetic domains.", "Spin–orbit coupling on its heavy atoms can change the masses markedly.", "The moments are held in their order, which a real crystal may have lost at 300 K. Another order, even of nearly the same energy, can halve or double a heavy mass.", "Values are capped at 50 mₑ. A heavier mass is only rough, and the interpolation's noise can make it far too light.", "The remaining notes are on the crystal's structure and ground state.", "Without a U, the gap in r²SCAN+rVV10 of a compound with moments on an open d shell can be several times too narrow.", "With spin–orbit coupling a gap in r²SCAN+rVV10 is usually too narrow, so it needn't be nearer the real one than the gap without.", "The magnetic orders were compared without spin–orbit coupling, which is strong on Ir, and can change which is lowest.", "r²SCAN+rVV10 can choose the wrong magnetic order, or give one to a crystal that really has none."], "caution": "Some of these results are doubtful; see the notes after them.", "values": {"electron_mass_mₑ": 40, "electron_masses_by_direction_mₑ": {"along a": 20, "along c": "over 50", "along b": "over 50"}, "electron_density_of_states_mass_mₑ": 24, "effective_density_of_conduction_states_at_300_K_per_cm3": 3e+21, "distance_to_the_next_conduction_band_of_its_spin_eV": 0.0, "hole_mass_mₑ": 29, "hole_masses_by_direction_mₑ": {"along a": 19, "along c": 34, "along b": "over 50"}, "hole_density_of_states_mass_mₑ": 16, "effective_density_of_valence_states_at_300_K_per_cm3": 1.7e+21, "distance_to_the_next_valence_band_of_its_spin_eV": 0.0}, "structure": {"cell": {"a": 9.14, "b": 8.365, "c": 4.84}, "sites": [["Ir", "4c", 0.1268, 0.25, 0.0877], ["F", "4c", 0.0077, 0.25, 0.7799], ["F", "4c", 0.2453, 0.25, 0.3967], ["F", "8d", 0.0115, 0.0941, 0.247], ["F", "8d", 0.2423, 0.0942, 0.9293]], "relaxed_in": "r²SCAN+rVV10", "starting_structure": "a measured one from the Crystallography Open Database"}, "ground_state": {"method": "r²SCAN+rVV10", "program": "dft", "energy_above_hull_meV_per_atom": 0, "magnetic_order": "antiferromagnetic"}, "notes_on_the_results": {"notes": ["Electrons: 20.0 mₑ along a, 60 along c and 130 along b, with a harmonic mean of 40.2. Their density-of-states mass, with all bands and valleys, is 24.1 mₑ. At the edge's own wavevector, the next band of its spin lies 0.01 eV higher. Among the states within 0.1 eV of the edge, that vertical distance falls to zero.", "Holes: 18.6 mₑ along a, 33.7 along c and 55 along b, with a harmonic mean of 29.5. Their density-of-states mass, with all bands and valleys, is 16.4 mₑ. At the edge's own wavevector, the next band of its spin lies 0.03 eV lower. Among the states within 0.1 eV of the edge, that vertical distance falls to zero.", "The gap of these bands, 1.48 eV, is well under HSE06's, 2.98, so their edges may be other states than the real ones, or have other shapes.", "The magnetic cell is twice as large as the crystal's primitive cell. That folds the bands, so the next band can be the same one, brought from another wavevector.", "The remaining notes are on the crystal's structure and ground state.", "Its volume ends 7% smaller than in the measured structure from which it began. The calculation leaves out thermal and zero-point expansion.", "The ground state's band edges weren't searched for again with spin–orbit coupling, so its gap with that may be too wide."], "on_the_method": {"known_error": "We have no test on magnets or on crystals of molecules or on bands as narrow as its electrons' and holes', whose masses depend strongly on the functional, and whose real carriers often hop as small polarons."}}, "run_times": {"this_property": ["r²SCAN+rVV10 single point with band energies, 7 runs (56 atoms, 48 k-points, spin-polarised): from 28 s (bands at 1 k-point) to 4.2 min (bands at 160 k-points) on 16 vCPUs, summing to 16 min.", "BoltzTraP2, band interpolation and Boltzmann transport (56 atoms, 48 bands, 47 irreducible k-points): 6 s on 4 vCPUs (AMD EPYC).", "Together these used 4.4 vCPU-hours."]}}